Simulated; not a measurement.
{"formula": "Y2CoRhB2N2", "space_group": "P-4m2", "property": "optical response and colour of a metal", "method": {"name": "r²SCAN", "program": "dft", "known_error": "In our tests on 21 metals, its reflectance near 633 nm missed the measured one by 4 percentage points in the median, but by 19 to 28 in copper, TiN and AuAl₂, and in an earlier test by 38 in VN."}, "notes": ["The spectrum is that of independent particles, without local fields or spin–orbit coupling. The free electrons' damping isn't calculated, but taken as 0.1 eV. The transitions between bands are smeared by 0.1 eV, and their lifetimes, which would smooth peaks and dips, are left out.", "A reflectance is a flat surface's at normal incidence, and the colour is that of its mirror reflection in daylight. They and ε are means over polarisations. The film is free-standing and has that mean ε, and the sunlight is AM1.5G. The sphere is far smaller than the wavelength, and a value for a range is a mean over photon energy.", "These are the figures of the magnetic order that is given, and can change much with that order. The plasma energy and colour can be far off if the moments are false.", "The lowest plasmon is taken as the first energy at which ε₁ rises through zero with an ε₂ under 2, or under 5 if that zero is sharp. The strongest peak of energy loss can lie far higher. Over 8 eV ε₁ often grazes zero, so the plasmon can be many eV wide, and another zero could have counted. Its energy hasn't been tested against measurement."], "caution": "The crystal's structure or ground state is in some doubt; see the notes after the results.", "values": {"unscreened_plasma_energy_of_free_electrons_eV": 3.01, "least_unscreened_plasma_energy_over_polarisations_eV": 2.84, "polarisation_of_plasmon_and_onset": "none, as they are those of the mean ε", "lowest_plasmon_eV": 12.95, "interband_onset_eV": null, "reflectance_percent": {"450 nm": 37, "550 nm": 37, "633 nm": 43, "650 nm": 45}, "permittivity_at_633_nm": {"ε1": 1.4, "ε2": 10}, "interband_ε2": {"0.5 eV": 11, "0.75 eV": 21, "1 eV": 41, "1.25 eV": 24, "1.5 eV": 16, "2 eV": 9.7, "3 eV": 11, "5 eV": 5.9}, "colour_CIELAB": {"L*": 68, "a*": 5, "b*": 2, "C*": 6}, "sunlight_absorbed_by_an_opaque_piece_percent": 52, "daylight_through_a_10_nm_film_percent": 43, "width_of_hyperbolic_range_eV": 0.0, "absorption_of_a_small_sphere_in_water_um2_per_um3": {"400 to 700 nm": 19, "700 to 1350 nm": 6.5}, "mean_interband_ε2_from_800_to_2500_nm": 25}, "structure": {"cell": {"a": 3.559, "c": 7.515}, "sites": [["Y", "2g", 0, 0.5, 0.3355], ["Co", "1a", 0, 0, 0], ["Rh", "1b", 0.5, 0.5, 0], ["B", "2g", 0, 0.5, 0.8452], ["N", "2g", 0, 0.5, 0.6453]], "relaxed_in": "r²SCAN", "starting_structure": "a calculated one from the Open Quantum Materials Database"}, "ground_state": {"method": "r²SCAN", "program": "dft", "energy_above_hull_meV_per_atom": 1, "magnetic_order": "ferromagnetic", "kind_of_order_is_decided_in_this_method": false}, "notes_on_the_results": {"notes": ["The free electrons' plasma energy is 3.01 eV (3.1 across c and 2.8 along c). The mean ε₁ first rises through zero at 0.48 eV, but with an ε₂ of 18 that is too damped to count as a plasmon. The lowest zero that is sharp, or has little loss, is the plasmon at 12.95 eV.", "Up to 8 eV, the mean ε₂ of the transitions between bands has local peaks of 42 at 1.0 eV, 11 at 3.0 eV and 7.1 at 6.2 eV. It is already over 1 at 0.3 eV, the lowest energy that is looked at, so no onset is given. A clear window, in which it stays under 1 just above the plasmon, is looked for only where the plasmon lies under 5 eV.", "At 633 nm, by axis, ε is −1.7 + 8.9i across c and 7.7 + 12i along c. Depending on the polarisation, it reflects 45% across c and 40% along c, a contrast of 5 points.", "The absorption of a small sphere of it in water has no strong, clear peak between 0.5 and 5 eV, but rises to 47 μm² per μm³ by 5 eV. The sphere's plasmon needs ε₁ near −3.5 and a small ε₂.", "From 3.20 eV to 4.82 eV, ε₁ is negative for one polarisation and positive for another, and that is the widest of several such stretches. But to count as hyperbolic it has to be larger in size than ε₂ in both, and no such range is 0.05 eV wide. Within that stretch it comes nearest at 4.20 eV, where ε is 3.7 + 5.5i across c and −1.4 + 7.9i along c.", "The remaining notes are on the crystal's structure and ground state.", "The magnetic order is undecided, since the lowest states are too close to rank with confidence. DFT often gives a metal weak moments that the real one lacks, so this one's may not be real."]}, "run_times": {"this_property": ["r²SCAN single point with independent-particle optics (8 atoms, 968 k-points, 484-point k-mesh for the optics, 90 bands, k·p interpolation between the k-points, spin-polarised): 1.9 min on 4 vCPUs (AMD EPYC)."]}}